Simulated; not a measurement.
{"formula": "Ag2Se2O7", "space_group": "P-1", "property": "electric field gradients and quadrupole couplings", "method": {"name": "r²SCAN", "program": "dft", "known_error": "In our tests on 74 crystals, 83 quadrupole couplings of various elements lay typically 10% from the measured ones, and within 25% four times in five, though small ones can be far off."}, "notes": ["The gradients are for atoms at rest. Vzz is the tensor's principal value of largest size. A coupling is the size of eQVzz/h, for the isotope's tabulated quadrupole moment Q (Stone, IAEA, INDC(NDS)-0833, 2021). A site's number counts its element's sites in the structure's order.", "The remaining notes are on the crystal's structure and ground state.", "r²SCAN puts Cu's and Ag's filled d levels too high, so such a compound's gap is typically 0.8 to 1.5 eV too narrow, and can close."], "caution": "Some of these results are doubtful; see the notes after them.", "structure": {"cell": {"a": 7.058, "b": 6.978, "c": 7.092, "alpha": 65.54, "beta": 84.67, "gamma": 81.64}, "sites": [["Ag", "2i", 0.0898, 0.2611, 0.2444], ["Ag", "2i", 0.3789, 0.7146, 0.4148], ["Se", "2i", 0.1171, 0.2339, 0.728], ["Se", "2i", 0.3979, 0.7986, 0.8715], ["O", "2i", 0.035, 0.865, 0.3568], ["O", "2i", 0.0243, 0.3586, 0.8702], ["O", "2i", 0.2623, 0.7374, 0.7361], ["O", "2i", 0.2567, 0.0175, 0.9171], ["O", "2i", 0.2653, 0.3589, 0.5403], ["O", "2i", 0.4116, 0.1007, 0.2593], ["O", "2i", 0.4295, 0.6369, 0.111]], "relaxed_in": "r²SCAN", "starting_structure": "a guess, made by putting other elements into another crystal's structure, and relaxing or resizing it with learned potentials"}, "values": {"sites": {"Ag1": {"Vzz_1e21_V_per_m2": -3.92, "asymmetry": 0.33}, "Ag2": {"Vzz_1e21_V_per_m2": 3.35, "asymmetry": 0.7}, "Se1": {"Vzz_1e21_V_per_m2": 13.1, "asymmetry": 0.09}, "Se2": {"Vzz_1e21_V_per_m2": 15.6, "asymmetry": 0.19}, "O1": {"Vzz_1e21_V_per_m2": 17.9, "asymmetry": 0.14, "Vzz_axis": "towards a neighbouring Se", "isotope": "17O", "quadrupole_coupling_size_MHz": 11.1, "highest_NQR_line_MHz": 3.31}, "O2": {"Vzz_1e21_V_per_m2": 18.5, "asymmetry": 0.28, "Vzz_axis": "towards a neighbouring Se", "isotope": "17O", "quadrupole_coupling_size_MHz": 11.4, "highest_NQR_line_MHz": 3.38}, "O3": {"Vzz_1e21_V_per_m2": 18.3, "asymmetry": 0.18, "Vzz_axis": "towards a neighbouring Se", "isotope": "17O", "quadrupole_coupling_size_MHz": 11.4, "highest_NQR_line_MHz": 3.38}, "O4": {"Vzz_1e21_V_per_m2": 16.7, "asymmetry": 0.81, "Vzz_axis": "at 25° to its shortest bond (to Se)", "isotope": "17O", "quadrupole_coupling_size_MHz": 10.3, "highest_NQR_line_MHz": 2.82}, "O5": {"Vzz_1e21_V_per_m2": 17.8, "asymmetry": 0.14, "Vzz_axis": "towards a neighbouring Se", "isotope": "17O", "quadrupole_coupling_size_MHz": 11.0, "highest_NQR_line_MHz": 3.29}, "O6": {"Vzz_1e21_V_per_m2": 18.2, "asymmetry": 0.34, "Vzz_axis": "towards a neighbouring Se", "isotope": "17O", "quadrupole_coupling_size_MHz": 11.3, "highest_NQR_line_MHz": 3.32}, "O7": {"Vzz_1e21_V_per_m2": 18.7, "asymmetry": 0.23, "Vzz_axis": "towards a neighbouring Se", "isotope": "17O", "quadrupole_coupling_size_MHz": 11.6, "highest_NQR_line_MHz": 3.44}}}, "ground_state": {"method": "r²SCAN", "program": "dft", "energy_above_hull_meV_per_atom": 20, "magnetic_order": "none"}, "notes_on_the_results": {"notes": ["By Löwdin's projections, O2's p orbital along the axis of Vzz holds 1.35 electrons, and the two across it 1.80 each on average; O3's p orbital along the axis of Vzz holds 1.35 electrons, and the two across it 1.80 each on average; O7's p orbital along the axis of Vzz holds 1.34 electrons, and the two across it 1.79 each on average. These counts move charge from anions to cations, so they compare only between sites with like neighbours, and to about 0.03 electron. In our tests such counts followed large changes of a gradient, but not always those of about 10%.", "Where the asymmetry is near 1, Vzz's sign and axis say little.", "The remaining notes are on the crystal's structure and ground state.", "Learned potentials relaxed some other structures of this formula and put them higher, and DFT didn't calculate them, so one may still be lower."]}, "run_times": {"this_property": ["r²SCAN single point with electric field gradients (22 atoms, 140 k-points): 14 s on 16 vCPUs (AMD EPYC).", "r²SCAN single point (22 atoms, 140 k-points): 20 s on 16 vCPUs (AMD EPYC).", "Together these used 9.1 vCPU-minutes."]}}